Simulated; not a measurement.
{"formula": "Mg4AuSn3", "space_group": "P4/mmm", "property": "Bader charges", "method": {"name": "r²SCAN, with Bader's analysis of the density", "program": "our DFT code", "known_error": "In our tests on over 100 crystals, our DFT code's and VASP's mean charges of an element differed by 0.01 e in the median, and by about 0.3 e at most, in perchlorates, where our DFT code's match a calculation with all the electrons."}, "notes": ["Sites are numbered by element in the order of the structure's list, and are given only where an element's atoms differ by 0.05 e or more.", "A Bader charge is not an oxidation state: in a salt it's usually smaller, and in an alloy it also counts how the atoms share the space.", "Our own script averages the atoms' charges, and gives any maximum of the density on a bond between two like atoms of a non-metal or metalloid to those atoms.", "Electrons between the atoms, as in an electride, count as an atom's unless the density has a maximum there.", "The values leave out spin–orbit coupling.", "The remaining notes are on the crystal's structure and ground state.", "r²SCAN puts grey tin, the reference for Sn, about 0.1 eV per atom too far below white tin, the metal (against the real difference in Mehl et al., arXiv:2010.07168). So a metal's formation energy can be about 0.1 eV too high for each Sn atom, as our fit to measured intermetallics also finds, with a wide scatter. That changes its energy above the hull only where elemental Sn is a competing phase."], "structure": {"cell": {"a": 3.259, "c": 16.568}, "sites": [["Mg", "2g", 0, 0, 0.098], ["Mg", "2g", 0, 0, 0.3681], ["Au", "1c", 0.5, 0.5, 0], ["Sn", "1d", 0.5, 0.5, 0.5], ["Sn", "2h", 0.5, 0.5, 0.236]], "relaxed_in": "r²SCAN", "starting_structure": "a calculated one from the Alexandria database"}, "values": {"mean_charges_e": {"Mg": 1.51, "Au": -2.03, "Sn": -1.34}, "charges_of_unlike_sites_e": {"Mg1": 1.57, "Mg2": 1.46, "Sn1": -1.46, "Sn2": -1.28}, "mean_basin_volumes_Å3": {"Mg": 7.3, "Au": 33.3, "Sn": 37.8}}, "ground_state": {"method": "r²SCAN", "program": "our DFT code", "energy_above_hull_meV_per_atom": 116, "magnetic_order": "none"}, "run_times": {"this_property": ["Our DFT code, r²SCAN single point with Bader charges (8 atoms, 484 k-points): 32 s on 4 vCPUs (Intel Xeon)."]}}